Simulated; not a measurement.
{"formula": "Ni5RhTe12", "space_group": "C2/m", "property": "plasma frequency and Fermi velocity", "method": {"name": "r²SCAN+rVV10", "program": "The DFT code and BoltzTraP2 26.3.1", "known_error": "In our tests on 28 metals, its plasma frequencies missed the measured ones by 13% in the median and were mostly too high, most of all in the magnets Fe and FeSn, at 1.7 and 2.6 times the measured."}, "notes": ["BoltzTraP2 interpolated the bands from 16975 irreducible k-points. The sums over the Fermi surface are at 300 K, without spin–orbit coupling. The plasma frequency is Drude's, unscreened. All electrons are taken to have one mean free path λ, which isn't calculated. Correlations that make electrons heavier are left out."], "structure": {"cell": {"a": 6.643, "b": 11.524, "c": 11.374, "beta": 101.39}, "sites": [["Ni", "2a", 0, 0, 0], ["Ni", "4g", 0, 0.333, 0], ["Ni", "4h", 0, 0.1668, 0.5], ["Rh", "2d", 0, 0.5, 0.5], ["Te", "4i", 0.1166, 0, 0.3816], ["Te", "4i", 0.295, 0, 0.8838], ["Te", "8j", 0.1309, 0.3284, 0.3813], ["Te", "8j", 0.2066, 0.1664, 0.1178]], "relaxed_in": "r²SCAN+rVV10", "starting_structure": "a calculated one from the Alexandria database"}, "values": {"plasma_frequency_eV": 2.83, "rms_fermi_velocity_1e5_m_per_s": 3.88, "resistivity_times_mean_free_path_1e-16_ohm_m2": 27.3, "lowest_plasma_frequency_eV": 2.29, "highest_plasma_frequency_eV": 3.1, "resistivity_times_mean_free_path_along_best_axis_1e-16_ohm_m2": 23.6, "resistivity_times_mean_free_path_along_worst_axis_1e-16_ohm_m2": 36.5}, "ground_state": {"method": "r²SCAN+rVV10", "program": "dft", "energy_above_hull_meV_per_atom": 10, "magnetic_order": "none"}, "notes_on_the_results": {"notes": ["The plasma frequency is 3.10 eV at 3° from a, 3.01 along b and 2.29 at 3° from the normal to the ab plane, with a root mean square of 2.83. On their own k-mesh, these sums have 0.48 states per eV and atom at the Fermi level.", "The resistivity times λ is 23.6 × 10⁻¹⁶ Ω m² at 5° from a, 24.8 along b and 36.5 at 5° from the normal to the ab plane, with a harmonic mean of 27.3."]}, "run_times": {"this_property": ["r²SCAN+rVV10 single point with band energies, 48 runs (18 atoms, 120 k-points): from 16 s (bands at 60 k-points) to 4.0 min (bands at 771 k-points) on 16 vCPUs, summing to 78 min.", "BoltzTraP2, band interpolation and Boltzmann transport, 5 runs (18 atoms, 10 bands): from 3 s (60 irreducible k-points) to 67 s (2,932 irreducible k-points) on 4 vCPUs (AMD EPYC), summing to 89 s.", "BoltzTraP2, band interpolation and Boltzmann transport, 2 runs (18 atoms, 10 bands): 3.4 min (8,438 irreducible k-points) and 15 min (16,975 irreducible k-points) on 32 vCPUs.", "Together these used 31 vCPU-hours."]}}